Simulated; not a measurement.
{"title": "Ge in place of Al, by its depth in AlSb(110)", "sort": "surface segregation", "process": "epitaxy on AlSb from the vapour, or its doping, pretreatment or contamination", "equation": "Ge (deep) + Al (shallow) → Ge (shallow) + Al (deep)", "surface": "AlSb(110): unreconstructed, and the face of cleavage rather than the usual one of growth. It is clean.", "series": [{"series": "surface segregation, as the crystal changes (dopant: Ge; its sublattice: cation sites; face: (110); cover: none)", "what_changes": "the crystal", "here": "AlSb"}, {"series": "surface segregation, as the dopant changes (its sublattice: cation sites; crystal: AlSb; face: (110); cover: none)", "what_changes": "the dopant", "here": "Ge"}], "method": {"slab": "The slab has 9 atomic layers, and was built at the bulk's r²SCAN+rVV10 lattice constants. Its lowest layer is held, as is the underside's ending of H. The top's reconstruction and cover were chosen, and weren't tested against others. The dopant was relaxed from the lattice's sites, and from those with four neighbours in the lattice also with one bond stretched. No other form, such as an interstitial, was searched for. For this record DFT relaxed all but the 24 held atoms of the slab's 120 (Al₅₃GeSb₅₄H₁₂), in a periodic cell of 13.06 by 12.32 Å at 90° (1.61 nm²) that is 32.5 Å high.", "dft": "Plane-wave PAW DFT in our DFT code, with a cutoff of 510 eV (around which the plane waves fade out), a 2×2 mesh of k-points shifted from Γ by 0.5 and 0.5 of a step, Gaussian smearing of 0.02 eV and a dipole correction. Structures were converged on r²SCAN+rVV10's own forces, to 0.03 eV/Å unless a doubt says otherwise, by our optimiser, in which a learned potential only chooses the next point. Each energy is then a single point with a search for lower electronic states, magnetic ones included. The values in HSE06-D3(BJ), rev-vdW-DF2 and RPBE are such single points on r²SCAN+rVV10's structures, and not those methods' own minima or saddles. RPBE has no dispersion term, so can put a state that dispersion binds, as it does a large adsorbed molecule, far too high. The values on a finer k-mesh are single points on the same structures.", "search": "Each slab was relaxed by DFT from the built lattice, with no search for rebuilt forms, so a lower form may exist.", "warnings": "The optimiser's points go through the program's interface for dynamics, which can warn of a trajectory's energy whenever the search jumps to an unrelated structure. A real change of electronic state at a given structure shows against its single point, and is then listed as a doubt."}, "known_errors": ["This sort of step missed our check against measurements. Against 6 measured segregation enthalpies on Si(001) and Ge(001), r²SCAN+rVV10 was off by 0.29 eV on average (53% of their mean size), and too low in 4. On the same structures the error was 0.30 eV (53%) in HSE06-D3(BJ), 0.26 eV (47%) in rev-vdW-DF2, 0.28 eV (51%) in RPBE. Of 9 differences over 0.3 eV between those cases, r²SCAN+rVV10 had the right sign in 8, and was off by 0.39 eV (72%) on average. The references are all one laboratory's, from growth that may not have reached equilibrium, and no compound was checked.", "On our structures, mostly of non-metals, VASP's single points repeated 133 of r²SCAN+rVV10's barriers to 0.008 eV on average (1% of their mean size), and 159 reaction energies to 0.012 eV (1%). A finer k-mesh moved such values by under 0.01 eV on average (under 1%), and by 0.17 eV at most.", "Segregation energies can depend more on the k-mesh than that average, where the dopant gives a carrier. A dopant can also give its carrier to the surface's own states, and its energy then needn't have levelled off by the deep reference's layer.", "Energies are electronic ones, extrapolated to no smearing, with no zero-point, thermal or entropy terms and no spin–orbit coupling. They hold for this slab and coverage, and the slab's size wasn't varied for this case."], "values": [{"quantity": "segregation energy to the top atomic layer", "definition": "The neutral slab's energy with the Ge atom there, less that with it in the sixth atomic layer, so it's negative where the shallower site is favoured. There is one Ge atom to 161 Å² of the face, so neither state is the dilute bulk's.", "eV": {"r²SCAN+rVV10": -0.68, "HSE06-D3(BJ)": -0.75, "rev-vdW-DF2": -0.53, "RPBE": -0.57, "r²SCAN+rVV10 on a finer k-mesh": -0.66}, "agreement": "The slab's 3 methods with dispersion agree on the sign, and span 0.22 eV, or 32% of r²SCAN+rVV10's value. RPBE, without dispersion, has the same sign as r²SCAN+rVV10."}, {"quantity": "segregation energy to the second atomic layer", "definition": "As for the value before, at this site.", "eV": {"r²SCAN+rVV10": -0.12, "HSE06-D3(BJ)": -0.13, "rev-vdW-DF2": -0.11, "RPBE": -0.08, "r²SCAN+rVV10 on a finer k-mesh": -0.15}, "agreement": "The slab's 3 methods with dispersion agree on the sign, and span 0.02 eV, or 17% of r²SCAN+rVV10's value. RPBE, without dispersion, has the same sign as r²SCAN+rVV10."}, {"quantity": "segregation energy to the third atomic layer", "definition": "As for the value before, at this site.", "eV": {"r²SCAN+rVV10": -0.18, "HSE06-D3(BJ)": -0.19, "rev-vdW-DF2": -0.14, "RPBE": -0.19, "r²SCAN+rVV10 on a finer k-mesh": -0.17}, "agreement": "The slab's 3 methods with dispersion agree on the sign, and span 0.05 eV, or 28% of r²SCAN+rVV10's value. RPBE, without dispersion, has the same sign as r²SCAN+rVV10."}, {"quantity": "segregation energy to the fourth atomic layer", "definition": "As for the value before, at this site.", "eV": {"r²SCAN+rVV10": -0.01, "HSE06-D3(BJ)": -0.01, "rev-vdW-DF2": -0.02, "RPBE": -0.03, "r²SCAN+rVV10 on a finer k-mesh": -0.03}, "agreement": "The slab's 3 methods with dispersion agree on the sign, and span 0.01 eV."}], "notes": ["RPBE's values are less sure, since the program warned of the state “Ge in the second atomic layer” (unconfirmed state).", "r²SCAN+rVV10 on a finer k-mesh's values are less sure, since the program warned of the state “Ge in the second atomic layer” (unconfirmed state)."], "states": {"about": "All of these are r²SCAN+rVV10's, unless a key names another method. An atom's number is its place in the cell, and a bonded neighbour is any atom within about 1.3 times the sum of the covalent radii, which at a saddle can be a mere contact. Atoms' moments are Hirshfeld's. A slab's gap and edges are those of the whole thin slab at its k-points, surface states and underside included, so they aren't the material's own. Those points omit Γ, so they can overstate even the slab's gap, and serve only to compare states. The dipole is the whole cell's, and is positive where its positive end is on top.", "each": [{"state": "Ge in the top atomic layer", "formula": "Al₅₃GeSb₅₄H₁₂", "forms_relaxed_by_dft": 1, "bonded_neighbours_Å": {"Ge8": "Sb20 2.65, Sb5 2.67, Sb4 2.67"}, "bader_charges_e": {"Ge8": 0.01}, "moments_muB": {"cell": 1.0, "Ge8": 0.51}, "gap_eV": {"r²SCAN+rVV10": 0.86, "HSE06-D3(BJ)": 1.13}, "band_edges_from_the_vacuum_eV": {"r²SCAN+rVV10": {"highest_filled": -5.04, "lowest_empty": -4.18}, "HSE06-D3(BJ)": {"highest_filled": -5.15, "lowest_empty": -4.02}}, "dipole_e_Å": 0.1, "positions_Å": "Sb4 2.23 4.39 25.05; Sb5 6.48 4.39 25.05; Ge8 4.36 5.96 24.64; Sb20 4.35 7.61 22.57"}, {"state": "Ge in the second atomic layer", "formula": "Al₅₃GeSb₅₄H₁₂", "forms_relaxed_by_dft": 2, "bonded_neighbours_Å": {"Ge16": "Sb13 2.71, Sb14 2.71, Sb4 2.71, Sb28 2.73"}, "bader_charges_e": {"Ge16": 0.07}, "moments_muB": {"cell": 1.0}, "gap_eV": {"r²SCAN+rVV10": 0.18, "HSE06-D3(BJ)": 0.31}, "band_edges_from_the_vacuum_eV": {"r²SCAN+rVV10": {"highest_filled": -4.18, "lowest_empty": -4.01}, "HSE06-D3(BJ)": {"highest_filled": -4.15, "lowest_empty": -3.84}}, "dipole_e_Å": 0.12, "positions_Å": "Sb4 2.17 4.33 25.06; Sb13 -0.05 1.46 22.61; Sb14 4.42 1.45 22.60; Ge16 2.18 2.98 22.70; Sb28 2.17 4.55 20.47"}, {"state": "Ge in the third atomic layer", "formula": "Al₅₃GeSb₅₄H₁₂", "forms_relaxed_by_dft": 2, "bonded_neighbours_Å": {"Ge32": "Sb20 2.69, Sb29 2.70, Sb28 2.70, Sb44 2.71"}, "bader_charges_e": {"Ge32": 0.05}, "moments_muB": {"cell": 1.0, "Al8": 0.16}, "gap_eV": {"r²SCAN+rVV10": 0.25, "HSE06-D3(BJ)": 0.36}, "band_edges_from_the_vacuum_eV": {"r²SCAN+rVV10": {"highest_filled": -4.35, "lowest_empty": -4.1}, "HSE06-D3(BJ)": {"highest_filled": -4.29, "lowest_empty": -3.93}}, "dipole_e_Å": 0.0, "positions_Å": "Sb20 4.35 7.59 22.64; Sb28 2.17 4.49 20.54; Sb29 6.54 4.49 20.54; Ge32 4.35 6.08 20.42; Sb44 4.35 7.65 18.21"}, {"state": "Ge in the fourth atomic layer", "formula": "Al₅₃GeSb₅₄H₁₂", "forms_relaxed_by_dft": 2, "bonded_neighbours_Å": {"Ge40": "Sb37 2.72, Sb38 2.72, Sb52 2.73, Sb28 2.74"}, "bader_charges_e": {"Ge40": 0.09}, "moments_muB": {"cell": 1.0, "Sb28": 0.11}, "gap_eV": {"r²SCAN+rVV10": 0.14, "HSE06-D3(BJ)": 0.25}, "band_edges_from_the_vacuum_eV": {"r²SCAN+rVV10": {"highest_filled": -4.13, "lowest_empty": -3.99}, "HSE06-D3(BJ)": {"highest_filled": -4.06, "lowest_empty": -3.82}}, "dipole_e_Å": 0.07, "positions_Å": "Sb28 2.18 4.56 20.57; Sb37 -0.03 1.43 18.28; Sb38 4.39 1.42 18.28; Ge40 2.18 3.01 18.31; Sb52 2.18 4.56 16.06"}, {"state": "Ge in the sixth atomic layer", "formula": "Al₅₃GeSb₅₄H₁₂", "forms_relaxed_by_dft": 2, "bonded_neighbours_Å": {"Ge64": "Sb61 2.73, Sb62 2.73, Sb52 2.74, Sb76 2.74"}, "bader_charges_e": {"Ge64": 0.1}, "moments_muB": {"cell": 1.0, "Sb52": 0.12, "Sb76": 0.12, "Sb62": 0.11, "Ge64": 0.11}, "gap_eV": {"r²SCAN+rVV10": 0.16, "HSE06-D3(BJ)": 0.29}, "band_edges_from_the_vacuum_eV": {"r²SCAN+rVV10": {"highest_filled": -4.13, "lowest_empty": -3.97}, "HSE06-D3(BJ)": {"highest_filled": -4.09, "lowest_empty": -3.8}}, "dipole_e_Å": 0.09, "positions_Å": "Sb52 2.18 4.57 16.18; Sb61 -0.04 1.42 13.95; Sb62 4.39 1.42 13.95; Ge64 2.18 3.00 13.93; Sb76 2.18 4.57 11.68"}]}, "run_times": ["r²SCAN+rVV10 relaxation in our DFT code, with the learned potential PET-MAD choosing the steps, 9 runs (120 atoms): 332 to 1,477 s each on 32 vCPUs (AMD EPYC, Intel Xeon).", "r²SCAN+rVV10 single point in our DFT code, with a search for lower electronic states, 9 runs (120 atoms): 190 to 776 s each on 32 vCPUs (AMD EPYC, Intel Xeon).", "rev-vdW-DF2 single point in our DFT code, with a search for lower electronic states, 5 runs (120 atoms): 115 to 612 s each on 32 vCPUs (AMD EPYC, Intel Xeon).", "RPBE single point in our DFT code, with a search for lower electronic states, 5 runs (120 atoms): 74 to 360 s each on 32 vCPUs (AMD EPYC, Intel Xeon).", "HSE06-D3(BJ) single point in our DFT code, with a search for lower electronic states, 5 runs (120 atoms): 33 to 38 s each on one H100.", "r²SCAN+rVV10 single point in our DFT code, with a search for lower electronic states, 5 runs (120 atoms): 426 to 910 s each on 60 vCPUs (AMD EPYC)."]}